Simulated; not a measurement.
{"formula": "Na2Ti3Cl8", "space_group": "C2/m", "property": "band gap", "method": {"name": "HSE06, without phonons or spin–orbit coupling", "program": "dft", "known_error": "In our tests on 44 magnetic insulators of 3d metals, HSE06 missed the measured gap, mostly an edge of absorption, by 0.7 eV on average, and was usually too wide."}, "notes": ["The least direct gap is taken within one spin.", "Excitations within a partly filled d shell can absorb light far below this gap.", "Coordinates of k are in the reciprocal axes of the conventional cell.", "The remaining notes are on the crystal's structure and ground state.", "r²SCAN+U can choose the wrong magnetic order, or give one to a crystal that really has none.", "With a U, an order of the d orbitals can distort a crystal far more than it really does."], "caution": "The crystal's structure or ground state is in some doubt; see the notes after the results.", "values": {"band_gap_eV": 2.6, "gap_type": "between opposite spins", "valence_top_at": "zone-boundary point k = (1, 0, −0.5)", "conduction_bottom_at": "Γ", "least_direct_gap_eV": 2.81, "least_direct_gap_at": "Γ", "sizes_of_the_largest_moments_within_atomic_spheres_μB": {"Ti": 1.57}}, "structure": {"cell": {"a": 12.965, "b": 7.516, "c": 7.844, "beta": 123.5}, "sites": [["Na", "4i", 0.3413, 0, 0.5264], ["Ti", "2a", 0, 0, 0], ["Ti", "4e", 0.25, 0.25, 0], ["Cl", "4i", 0.0959, 0, 0.786], ["Cl", "4i", 0.3994, 0, 0.2213], ["Cl", "8j", 0.1605, 0.2384, 0.2216]], "relaxed_in": "r²SCAN+U (U = 1.4 eV on Ti)", "starting_structure": "a measured one from the Crystallography Open Database"}, "ground_state": {"method": "r²SCAN+U", "program": "dft", "energy_above_hull_meV_per_atom": 3, "band_gap_eV": 2.08, "magnetic_order": "ferrimagnetic", "kind_of_order_is_decided_in_this_method": false}, "notes_on_the_results": {"notes": ["The valence top is in the majority spin, and the conduction bottom in the other.", "The remaining notes are on the crystal's structure and ground state.", "The crystal's structure is within 0.1 Å of space group R-3m.", "The crystal's relaxation began in space group R-3m with 13 atoms in the primitive cell, and didn't keep that symmetry.", "The magnetic order is undecided, since the lowest states are too close to rank with confidence."]}, "run_times": {"this_property": ["HSE06 single point with band energies (13 atoms, 3×3×3 k-mesh, bands at 5 k-points, spin-polarised): 53 s on 16 vCPUs (AMD EPYC)."]}}